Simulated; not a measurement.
{"formula": "SrCuF6", "space_group": "P-1", "property": "effective masses", "method": {"name": "r²SCAN without spin–orbit coupling or phonons, as the bare bands' conductivity masses, averaged over each edge's carriers at 300 K", "program": "The DFT code and BoltzTraP2 26.3.1"}, "notes": ["A carrier's mass is the harmonic mean over directions.", "The distance to the next band is the least at one k-point, among the states within 0.1 eV of the edge.", "The moments are held in their order, which a real crystal may have lost at 300 K. Another order, even of nearly the same energy, can halve or double a heavy mass.", "Values are capped at 50 mₑ. A heavier mass is only rough, and the interpolation's noise can make it far too light.", "The remaining notes are on the crystal's structure and ground state.", "r²SCAN can choose the wrong magnetic order, or give one to a crystal that really has none."], "caution": "Some of these results are doubtful; see the notes after them.", "values": {"electron_mass_mₑ": 5.2, "electron_masses_by_direction_mₑ": {"at 2° from [1−10]": 2.0, "at 20° from c": 12, "at 19° from [111]": "over 50"}, "electron_density_of_states_mass_mₑ": 8.3, "effective_density_of_conduction_states_at_300_K_per_cm3": 6e+20, "distance_to_the_next_conduction_band_of_its_spin_eV": 0.54, "hole_mass_mₑ": 8.6, "hole_masses_by_direction_mₑ": {"at 12° from [111]": 4.0, "at 14° from [1−10]": 12, "at 14° from [01−1]": "over 50"}, "hole_density_of_states_mass_mₑ": 12, "effective_density_of_valence_states_at_300_K_per_cm3": 1e+21, "distance_to_the_next_valence_band_of_its_spin_eV": 0.36}, "structure": {"cell": {"a": 4.485, "b": 4.69, "c": 5.968, "alpha": 103.17, "beta": 127.47, "gamma": 81.5}, "sites": [["Sr", "1a", 0, 0, 0], ["Cu", "1g", 0, 0.5, 0.5], ["F", "2i", 0.0857, 0.5636, 0.2605], ["F", "2i", 0.2939, 0.1839, 0.5568], ["F", "2i", 0.3961, 0.7477, 0.8227]], "relaxed_in": "r²SCAN", "starting_structure": "a calculated one from the Alexandria database"}, "ground_state": {"method": "r²SCAN", "program": "dft", "energy_above_hull_meV_per_atom": 0, "magnetic_order": "antiferromagnetic"}, "notes_on_the_results": {"notes": ["Electrons: 2.05 mₑ at 2° from [1−10], 11.7 at 20° from c and 220 at 19° from [111], with a harmonic mean of 5.20. Their density-of-states mass, with all bands and valleys, is 8.35 mₑ. At the edge's own wavevector, the next band of its spin lies 0.58 eV higher. Among the states within 0.1 eV of the edge, that vertical distance falls to about 0.54 eV.", "Holes: 4.00 mₑ at 12° from [111], 12.1 at 14° from [1−10] and 66 at 14° from [01−1], with a harmonic mean of 8.62. Their density-of-states mass, with all bands and valleys, is 12.0 mₑ. At the edge's own wavevector, the next band of its spin lies 0.50 eV lower. Among the states within 0.1 eV of the edge, that vertical distance falls to about 0.36 eV.", "The gap of these bands, 0.33 eV, is well under HSE06's, 1.86, but HSE06 can overstate the gaps of such compounds, so either may be the nearer.", "The real crystal may be a metal, without these band edges.", "The magnetic cell is twice as large as the crystal's primitive cell. That folds the bands, so the next band can be the same one, brought from another wavevector.", "The remaining notes are on the crystal's structure and ground state.", "The crystal's relaxation moved far from the starting structure.", "Without a U, the gap in r²SCAN of a compound with moments on an open d shell can be several times too narrow."], "on_the_method": {"known_error": "We have no test on magnets or on bands as narrow as its electrons' and holes', whose masses depend strongly on the functional, and whose real carriers often hop as small polarons."}}, "run_times": {"this_property": ["r²SCAN single point with band energies, 5 runs (16 atoms, 216 k-points, spin-polarised): from 18 s (bands at 20 k-points) to 45 s (bands at 320 k-points) on 16 vCPUs (AMD EPYC), summing to 2.8 min.", "BoltzTraP2, band interpolation and Boltzmann transport (16 atoms, 6 bands, 427 irreducible k-points): 7 s on 4 vCPUs (AMD EPYC).", "Together these used 45 vCPU-minutes."]}}